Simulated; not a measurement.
{"formula": "AgCdGaTe3", "space_group": "Cm", "property": "infrared spectrum", "method": {"name": "r²SCAN+rVV10, from the harmonic vibrations at Γ and the Born charges, with the response to a field in r²SCAN", "program": "dft", "known_error": "In our tests of r²SCAN on 200 measured infrared and Raman lines of 41 crystals, half of the frequencies were within 1.6% and nine in ten within 7%, soft ones worst, but no intensity was compared with a measurement."}, "notes": ["By symmetry, the optical modes are 10A′ + 5A″, seen in both Raman and infrared spectra.", "Only a few kinds of bond are examined in naming a mode's motion, so it may also stretch others.", "The lines are at their harmonic, transverse frequencies. Stability away from Γ wasn't calculated. Intensities are areas, averaged over directions and for a mole of the formula as it's written. A relative one has the largest as 100. Brackets give the direction of the field that is absorbed. Only the main shares of the kinetic energy are given.", "The remaining notes are on the crystal's structure and ground state.", "The ground state's two gaps alone don't show whether spin–orbit coupling has inverted the bands.", "r²SCAN+rVV10 puts Cu's and Ag's filled d levels too high, so such a compound's gap is typically 0.6 to 1.1 eV too narrow, and can close.", "With spin–orbit coupling a gap in r²SCAN+rVV10 is usually too narrow, unless the bands are inverted, so it needn't be nearer the real one than the gap without."], "caution": "Some of these results are doubtful; see the notes after them.", "values": {"infrared_active_lines": 15, "strongest_line_cm-1": null}, "structure": {"cell": {"a": 14.825, "b": 4.427, "c": 6.43, "beta": 115.76}, "sites": [["Ag", "2a", 0, 0, 0], ["Cd", "2a", 0.3273, 0, 0.3238], ["Ga", "2a", 0.6592, 0, 0.6402], ["Te", "2a", 0.1593, 0, 0.8831], ["Te", "2a", 0.5006, 0, 0.2534], ["Te", "2a", 0.8247, 0, 0.59]], "relaxed_in": "r²SCAN+rVV10", "starting_structure": "a calculated one, made by putting other elements into a structure from the Materials Project or the Crystallography Open Database and relaxing it with the learned potential PET-OMat"}, "ground_state": {"method": "r²SCAN+rVV10", "program": "dft", "energy_above_hull_meV_per_atom": 22, "magnetic_order": "none"}, "notes_on_the_results": {"notes": ["In r²SCAN+rVV10 the least direct gap is only 0.30 eV, just under our limit of 0.3 eV, below which the response to a field may not be converged. So the spectrum's numbers are only as calculated, and none but the number of lines counts as a value.", "The Born charges, as means over directions and each element's atoms, are 1.12 for Ag, 2.26 for Cd, 2.59 for Ga and −1.99 for Te. A line's dipole needn't follow from the mean Born charges, since their principal values run from 2.14 to 3.09 for Ga and from −3.06 to −1.23 for Te.", "The highest longitudinal wave lies at 230 cm⁻¹.", "Spin–orbit coupling may invert the bands, and these values, which leave it out, could then be far off."]}, "run_times": {"this_property": ["r²SCAN+rVV10 finite-difference Γ-point phonons with their ground state (6 atoms, 192 k-points): 5.5 min on 4 vCPUs (Intel Xeon 6975P-C).", "r²SCAN DFPT permittivity and Born charges with their ground state (6 atoms, 192 k-points, further k-points of its own for the field's response): 4.8 min on 4 vCPUs (Intel Xeon 6975P-C).", "Together these used 41 vCPU-minutes."]}}